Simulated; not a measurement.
{"formula": "BaBi(PO4)2", "space_group": "P-3", "property": "a calculation that gave no result", "of": {"calculation": "a fit to the energies of spin orders", "settings": {"transition": "Curie"}}, "method": {"name": "a fit to the energies of spin orders, for the crystal as relaxed in r²SCAN", "program": "The DFT code for the ground state"}, "notes": ["The remaining notes are on the crystal's structure and ground state.", "r²SCAN can choose the wrong magnetic order, or give one to a crystal that really has none."], "caution": "The crystal's structure or ground state is in some doubt; see the notes after the results.", "structure": {"cell": {"a": 5.018, "c": 8.074}, "sites": [["Ba", "1a", 0, 0, 0], ["Bi", "1b", 0, 0, 0.5], ["P", "2d", "1/3", "2/3", 0.2559], ["O", "2d", "1/3", "2/3", 0.0682], ["O", "6g", 0.056, 0.3611, 0.3176]], "relaxed_in": "r²SCAN", "starting_structure": "a calculated one from the Alexandria database"}, "ground_state": {"method": "r²SCAN", "program": "dft", "energy_above_hull_meV_per_atom": 92, "magnetic_order": "ferromagnetic", "kind_of_order_is_decided_in_this_method": false}, "notes_on_the_results": {"notes": ["The calculation in r²SCAN gave no ordering temperature. The couplings were to be fitted to the energies of collinear orders. 14 runs were made, in cells of up to 24 atoms, of which 10 are left out, for moments that changed their sizes or directions. The k-meshes have 48 to 150 points. That leaves too few to fix the couplings, so there are no values. Spins that turn over or change size with their order don't follow a Heisenberg model.", "The remaining notes are on the crystal's structure and ground state.", "The magnetic order is undecided, since a rougher run with opposed spins, which are slight within the atomic spheres, ended near or below parallel spins and wasn't followed up.", "In r²SCAN, a gap as narrow as this crystal's is often half the real one, or less.", "By the formula's charges, its Bi has a partly filled s shell, so in the real crystal those ions may split into two valences, and have no moments. In our tests the lowest forms of BaBiO₃, SrBiO₃ and BiO₂ had two Bi sites and no moments."]}, "run_times": {"this_calculation": ["r²SCAN single point, 10 runs (spin-polarised): from 6 s (24 atoms, 75 k-points) to 44 s (24 atoms, 48 k-points) on 16 vCPUs, summing to 2.9 min.", "r²SCAN single point, 4 runs (12 atoms, 150 k-points, spin-polarised): 33 to 46 s each on 4 vCPUs (Intel Xeon), summing to 2.6 min.", "Together these used 56 vCPU-minutes."]}}